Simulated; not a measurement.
{"formula": "BaSr3Zr4O12", "space_group": "Pm", "property": "surface energy and band edges", "of": {"face": "(1 0 -1)", "terminations": ["BaSr3O4, with 3 O at 1.78 Å beneath it as cut", "4 O, with 4 Zr at 0.21 Å beneath it as cut"]}, "method": {"name": "r²SCAN on a slab", "program": "dft"}, "notes": ["The slab's two sides differ, so its energy and stress are their means, and any pair of numbers is in the order of the terminations.", "The slab is bare and stoichiometric. A learned potential (PET-OMat) chose its cut.", "The remaining notes are on the crystal's structure and ground state.", "The gap in r²SCAN is typically 20 to 30% too narrow, by our tests."], "caution": "Some of these results are doubtful; see the notes after them.", "values": {"mean_surface_energy_J_per_m2": null, "ionisation_energy_eV": null, "electron_affinity_eV": null}, "structure": {"cell": {"a": 5.845, "b": 8.259, "c": 5.862, "beta": 90.18}, "sites": [["Ba", "1a", 0.0002, 0, 0.0014], ["Sr", "1a", 0.4896, 0, 0.4873], ["Sr", "1b", 0.4981, 0.5, 0.5337], ["Sr", "1b", 0.9905, 0.5, 0.0411], ["Zr", "2c", 0.4952, 0.2531, 0.0117], ["Zr", "2c", 0.9963, 0.2524, 0.5154], ["O", "1a", 0.5437, 0, 0.0366], ["O", "1a", 0.9279, 0, 0.5099], ["O", "1b", 0.064, 0.5, 0.5087], ["O", "1b", 0.4231, 0.5, 0.9853], ["O", "2c", 0.2226, 0.2294, 0.2386], ["O", "2c", 0.2803, 0.2126, 0.7285], ["O", "2c", 0.7212, 0.2909, 0.2878], ["O", "2c", 0.7764, 0.2862, 0.7926]], "relaxed_in": "r²SCAN", "starting_structure": "a calculated one from the Materials Project", "slab": {"atoms": 100, "thickness_A": 20.7, "surface_cell": {"a": 8.26, "b": 8.26, "gamma": 90.0}}}, "ground_state": {"method": "r²SCAN", "program": "dft", "energy_above_hull_meV_per_atom": 9, "magnetic_order": "none"}, "notes_on_the_results": {"notes": ["As cut, the slab has an electric field inside, from a polar cut or from charge that passes between its sides, and it wasn't relaxed. Another termination of this face needn't have one. Such a field tilts a slab's levels, and makes its energy depend on its thickness. So its figures are unreliable, and none is given as a value.", "The cut breaks 11.7 Sr–O (2.55 to 3.15 Å), 5.9 Ba–O (2.89 to 3.18 Å) and 5.9 Zr–O (2.09 Å) bonds per nm², besides 2.9 Sr–O (3.24 to 3.31 Å) contacts, for the two new faces together."], "on_the_method": {"known_error": "None applies, since it gives no value."}}, "run_times": {"this_property": ["The learned potential PET-OMat, first guess at the structure, which DFT may not use (20 atoms): 9 s on 4 vCPUs (Intel Xeon).", "The learned potential PET-OMat, screening and relaxations of candidate slabs, 5 runs (at most 128 atoms): from 1.9 min (1 face) to 11 min (13 faces) on 16 vCPUs, summing to 20 min.", "r²SCAN single point, 4 runs (16 k-points, cell with vacuum): from 26 s (40 atoms) to 44 s (60 atoms) on 16 vCPUs (AMD EPYC), summing to 2.4 min.", "r²SCAN single point, 9 runs: from 15 s (20 atoms, 54 k-points) to 8.2 min (100 atoms, 9 k-points, cell with vacuum) on 4 vCPUs, summing to 19 min.", "r²SCAN relaxation in a fixed cell (40 atoms, 9 k-points, cell with vacuum, 6 steps): 68 s on 4 vCPUs (AMD EPYC 9R45).", "r²SCAN relaxation in a fixed cell, 2 runs (9 k-points, cell with vacuum): 35 s (60 atoms, 8 steps) and 46 s (40 atoms, 10 steps) on 16 vCPUs (AMD EPYC).", "r²SCAN single point with band energies, 2 runs (60 atoms, 16 k-points, bands at 38 k-points, cell with vacuum): 95 s to 1.8 min each on 16 vCPUs.", "r²SCAN single point with band energies (20 atoms, 24 k-points, bands at 1 k-point): 11 s on 4 vCPUs (AMD EPYC).", "HSE06 single point with band energies (20 atoms, 24 k-points, bands at 2 k-points): 47 s on 16 vCPUs (Intel Xeon).", "r²SCAN single point, 7 runs (cell with vacuum): from 18 s (40 atoms, 9 k-points) to 36 s (60 atoms, 12 k-points) on 16 vCPUs, summing to 3.2 min.", "r²SCAN single point (20 atoms, 60 k-points): 20 s on 4 vCPUs (AMD EPYC).", "HSE06 single point, 2 runs (40 atoms, 9 k-points, cell with vacuum): 52 to 56 s each on 16 vCPUs.", "r²SCAN relaxation in a fixed cell (60 atoms, 9 k-points, cell with vacuum, 8 steps): 53 s on 16 vCPUs (AMD EPYC).", "r²SCAN single point with band energies (20 atoms, 24 k-points, bands at 1 k-point): 10 s on 4 vCPUs (Intel Xeon 6975P-C).", "Together these used 10 vCPU-hours.", "These runs were for 10 cuts of its faces together."]}}